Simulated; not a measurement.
{"formula": "BaCoO2Cl", "space_group": "Cmcm", "property": "band gap", "method": {"name": "HSE06, without phonons or spin–orbit coupling", "program": "dft", "known_error": "In our tests on 44 magnetic insulators of 3d metals, HSE06 missed the measured gap, mostly an edge of absorption, by 0.7 eV on average, and was usually too wide."}, "notes": ["Excitations within a partly filled d shell can absorb light far below this gap.", "Coordinates of k are in the reciprocal axes of the conventional cell.", "The remaining notes are on the crystal's structure and ground state.", "r²SCAN+U can choose the wrong magnetic order, or give one to a crystal that really has none."], "structure": {"cell": {"a": 5.758, "b": 13.329, "c": 5.39}, "sites": [["Ba", "4c", 0, 0.1279, 0.25], ["Co", "4c", 0, 0.4914, 0.25], ["O", "8e", 0.286, 0, 0], ["Cl", "4c", 0, 0.7452, 0.25]], "relaxed_in": "r²SCAN+U (U = 2.3 eV on Co)", "starting_structure": "a calculated one from the Alexandria database"}, "values": {"band_gap_eV": 3.7, "gap_type": "direct", "valence_top_at": "zone-boundary point k = (0.5, 0.5, 0.5)", "conduction_bottom_at": "zone-boundary point k = (0.5, 0.5, 0.5)", "least_direct_gap_eV": 3.7, "sizes_of_the_largest_moments_within_atomic_spheres_μB": {"Co": 1.72}}, "ground_state": {"method": "r²SCAN+U", "program": "dft", "energy_above_hull_meV_per_atom": 18, "band_gap_eV": 2.18, "magnetic_order": "antiferromagnetic"}, "run_times": {"this_property": ["HSE06 single point with band energies (10 atoms, 36 k-points, bands at 3 k-points, spin-polarised): 37 s on 16 vCPUs (Intel Xeon)."]}}